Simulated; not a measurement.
{"formula": "Sr", "space_group": "Fm-3m", "property": "sound speeds, the Debye temperature, and rough estimates of the thermal conductivity", "method": {"name": "Christoffel's equation for sound, starting from the crystal as relaxed in revPBE+D3", "program": "dft", "run_in": "revPBE+D3", "by_quantity": ["Debye temperature, longitudinal speed of sound, transverse speed of sound: revPBE+D3, from the elastic constants"], "in_general": "The elastic constants, from strained cells in the ground state's own method, give the speeds and the Debye temperature. Cahill's model gives the conductivity of a glass, and Slack's formula a rough one for the crystal, with no scattering calculated and the anharmonicity guessed from Poisson's ratio. In our test on 51 measured crystals, with r²SCAN's elastic constants, Slack's was typically off by a factor of 2.6, either way. The ground state's own program gives the stresses. Our own scripts fit the elastic constants to them, and apply the published formulas."}, "structure": {"cell": {"a": 5.953}, "sites": [["Sr", "4a", 0, 0, 0]], "relaxed_in": "revPBE+D3", "starting_structure": "a measured one from the Crystallography Open Database"}, "values": {"longitudinal_sound_speed_of_a_polycrystal_in_km/s": 2.73, "shear_sound_speed_of_a_polycrystal_in_km/s": 1.57, "Debye_mean_of_the_sound_speeds_in_km/s": 1.6, "highest_sound_speed_in_any_direction_in_km/s": 3.36, "lowest_sound_speed_in_any_direction_in_km/s": 0.83, "acoustic_impedance_of_a_polycrystal_in_MRayl": 7.5, "Debye_temperature_from_the_elastic_constants_in_K": 127, "least_lattice_thermal_conductivity_at_300_K_by_Cahill's_model_in_W/(m_K)": 0.23, "lattice_thermal_conductivity_at_300_K_by_Slack's_formula_in_W/(m_K)": null}, "notes_on_the_results": {"notes": ["Sound, from the elastic constants by the DFT code's revPBE+D3: in a polycrystal 2.73 km/s lengthwise and 1.57 in shear, from a bulk modulus of 11.5 GPa, a shear modulus of 6.8 GPa and a density of 2.76 g/cm³. Its acoustic impedance is 7.5 MRayl.", "The three waves' speeds in km/s are 2.31, 2.31 and 2.26 along a. Over all directions they range from 0.83 to 3.36.", "Debye temperature: 127 K, from a mean speed of 1.60 km/s, which is over the single crystal's directions and weights the slowest waves most.", "Cahill's model gives 0.23 W/(m K) at 300 K for the conductivity that its lattice would have as a glass, which is roughly the least that it could have.", "In revPBE+D3 it is a metal, whose electrons carry and scatter heat, so Slack's estimate is left out."]}, "run_times": {"this_calculation": ["revPBE+D3 relaxation in a fixed cell for the elastic constants, 2 runs (1 atom, 20×20×20 k-mesh, 1 step): 6 to 7 s each on 4 vCPUs (AMD EPYC)."]}}